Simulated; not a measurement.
{"title": "A matched pair for the selective deposition of Ru: RuO₄, with no inhibitor, on Ru(0001) and on GaN", "precursor": "RuO₄ [ruthenium tetroxide]", "co-reactant": "H₂ [hydrogen]", "series": ["Selective deposition: each precursor, with no inhibitor, on two surfaces. The first is bare Ru(0001), and the second is GaN(0001), with OH on three in four of the top Ga atoms and H₂O on the rest", "Selective deposition: RuO₄ [ruthenium tetroxide], with no inhibitor, on two surfaces. The first is bare Ru(0001), and the second is each member in turn"], "method": "Plane-wave PAW DFT, on periodic slabs. Learned potentials quenched any glass and proposed the poses and paths, and r²SCAN+rVV10 refined the lowest, so it gives the structures, bond lengths and charges. The other functionals' energies are single points on those structures, with hybrids only where the slab has a gap. A lower pose or path may exist, and only a few sorts of first reaction were searched.", "known_errors": "Such calculations failed our test of whether they predict a measured selectivity. A kinetic rule, which we fixed beforehand, turned their energies into a call of growth on one surface, on the other, or with no selectivity. It was right for 22 of 50 published cases (44%), where always saying “no selectivity” is right for 25. Of the 25 selective cases it got 6 and had 3 backwards, and it called 9 of the other 25 selective. Where all the functionals agreed it was right for 19 of 38. On 24 further cases it got 11, as does that same guess. This tests the slabs, the energies and that rule together, and says nothing of any one energy's accuracy. The simpler comparisons of rates that are given here weren't tested themselves, and neither they nor the methods' agreement should be read as a forecast of whether or where a film grows. Each surface is one small, ideal patch, which is taken to stay as it is. A rate is that of the most reactive site that was found, however scarce, so a face with few such sites can seem as reactive as one with many. Steps, grain boundaries, dirt, later reactions, the precursor's decomposition in the gas and the growth of nuclei are left out, so a ratio of first steps' rates isn't a film's selectivity. This method's transition states missed our check against measurements: r²SCAN+rVV10 put 18 of 19, mostly of small molecules on silicon and metals, lower against the gas than experiments do, and was off by 0.38 eV on average (76% of their mean size, or 3.7 decades in a rate at 250 °C), and rev-vdW-DF2 by 0.30 eV (59%). A second check judged r²SCAN+rVV10's mean errors by pass marks that we fixed beforehand. Its measurements are mostly of small molecules, and its desorptions mostly of weakly bound ones, near 200 K. The 55 free-energy barriers to desorption from metals were 22% off, mostly too high, which passes, but is no better than guessing one value for all (rev-vdW-DF2 was 30% off, mostly too low, and misses). Without Au and Ag r²SCAN+rVV10's error is 32%, which would miss. The 31 on bare oxides and graphite were 18% off, which passes (rev-vdW-DF2 was 29% off, and misses). The 20 prefactors of desorption were 1.5 decades off, mostly too high, which only just passes, but is no better than guessing one value for all. The 16 free-energy barriers to a first reaction on metals were 26% off, mostly too low, which misses (rev-vdW-DF2 was 26% off, mostly too low, and misses). The 14 free-energy barriers to a layer's decomposition on metals were 51% off, mostly too high, which misses, and is no better than guessing one value for all (rev-vdW-DF2 was 50% off, and misses). The worst was four times too high, in a perfect layer that left its fragments no free site, and 3 more layers gave no value. The 10 chances that a precursor reacts at a collision were 4.2 decades off, too high in 8, which misses, and is no better than guessing one value for all (rev-vdW-DF2 was 4.0 decades off, too high in 8, and misses). About half of those references are our estimates from the dose that saturates a face, whereas the calculation is for its best site. The 12 chances that H₂ or CH₄ reacts at a collision with a metal were 1.6 decades off, too high in 12, which passes (rev-vdW-DF2 was 1.0 decades off, too high in 10, and passes). The 43 full layers' densities were 27% off, which misses. On metals the outcome was right for 42 of 43 molecules that react on heating, and 18 of 27 that leave whole, which misses. Another 5 of its slowest cases hadn't ended. No rate was checked for a precursor of Mo, Ru or Hf, on a native oxide, or for any precursor on a layer. The GaN slab isn't in its lowest form. The values here count from the slab as it was prepared, unless they say otherwise.", "definitions": "Energies are electronic ones, in eV, with no zero-point term. A binding energy, a top and a reaction energy count from the surface and the molecule apart, and are negative where they lie lower. A reaction's top is its highest saddle, or what stands in for one, and its products may lie higher still. Its barrier is that top above the whole molecule's bound state, as it's given. No barrier was searched between that state and the gas or a path's start, so the desorption barrier is taken as the binding's size. A reaction's values are those of the site where its path was followed, and its product may lie lower at another. A table of the fastest reaction's rates takes each method's own fastest at each temperature. A star marks what is bound to the surface, and ·H a molecule or ligand that has taken up a hydrogen.", "rates": {"about": "Rates are by transition-state theory, from each named method's energies on r²SCAN+rVV10's structures, with a value for each temperature. The spread is the range of the methods' logarithms. rev-vdW-DF2 and optB88-vdW are close kin, so their agreement shows little. Gases are ideal, with their translation, rigid rotation, symmetry number and spin. Calculated vibrations are r²SCAN+rVV10's harmonic ones, of the whole molecule and of the surface's light atoms that it engages. A small imaginary one counts as real, and any under 50 cm⁻¹ is raised to that. Every site is taken to cover 0.2 nm², to match the calculated one, to ignore its neighbours and to trap each molecule that strikes it while it's empty. Desorption follows from that by detailed balance. “At once” marks a constant over kT/h, about 10¹³ s⁻¹, where this theory fails and no spread is given. A reaction's rate is how fast an unreacted site is converted for good, if that were its only reaction. A product can fall back until its by-product leaves, or until a further step uses it up, which is assumed to take a second. Only the time that a site spends unreacted is counted, so a rate can exceed that step's. An H atom that splits off an arriving molecule on a metal is assumed not to return. The rate includes the wait for a molecule, so it can't exceed the collisions, and methods that all reach that limit may still differ on the barrier. Tunnelling, other conformers and a weakly bound molecule's free gliding are left out, so the spread isn't the whole error. These are single steps on an ideal face, and not rates of growth.", "celsius": [150, 250, 350], "pressures_Pa": {"precursor": 10, "co-reactant": 100}}, "surfaces": {"Ru(0001)": {"is": "bare Ru(0001)", "work_function_eV": {"r²SCAN+rVV10": 5.15}}, "GaN": {"is": "GaN(0001), with OH on three in four of the top Ga atoms and H₂O on the rest", "note": "The slab is undoped, so the field of the crystal's spontaneous polarisation isn't screened by carriers.", "slab's_band_edges_from_the_vacuum_eV": {"r²SCAN+rVV10": {"highest_filled": -6.6, "lowest_empty": -3.56}, "HSE06-D3(BJ)": {"highest_filled": -7.2, "lowest_empty": -3.44}}}}, "precursor_on_the_clean_surfaces": {"Ru(0001)": {"cell": "1.01 nm², 64 atoms before the gas, 3×3 k-points and 540 eV", "doubts": ["Some of these results are doubtful; see the notes after them."], "whole_molecule": {"held_by": "9 bonds between its O and the face's Ru and 1 bond between its Ru and the face's Ru", "shortest_distances_Å": {"its O to the face's Ru": 2.13, "its Ru to the face's Ru": 2.78}, "its_most_stretched_bond": "Ru–O, by 17%", "bader_charge_of_the_bound_molecule_e": -1.9, "binding_energy_eV": {"r²SCAN+rVV10": -4.76, "rev-vdW-DF2": -4.09, "optB88-vdW": -4.15, "spread": "0.67 eV (14%)"}, "vibrations": "calculated", "desorption": {"log10_prefactor_per_second_at_250_C": 16.8, "log10_rate_constant_per_second": {"r²SCAN+rVV10": [-39.2, -28.5, -21.2], "rev-vdW-DF2": [-31.1, -21.9, -15.7], "optB88-vdW": [-31.9, -22.5, -16.2], "spread": [8.1, 6.6, 5.5]}}}, "fastest_reaction_by_r²SCAN+rVV10_at_250_C": {"equation": "RuO₄ → RuO₃* + O*", "doubts": ["Some of these results are doubtful; see the notes after them."], "sort": "scission of its Ru–O bond", "lengths_at_its_top_Å": {"Ru–O, parting": 2.31}, "bader_charge_of_the_gas's_atoms_at_its_end_e": -2.4, "barrier_eV": "Its top lies below the bound state that is given.", "top_eV": {"r²SCAN+rVV10": -5.26, "rev-vdW-DF2": -4.54, "optB88-vdW": -4.56, "spread": "0.72 eV (14%)"}, "reaction_energy_eV": {"r²SCAN+rVV10": -5.64, "rev-vdW-DF2": -4.83, "optB88-vdW": -4.86, "spread": "0.81 eV (14%)"}, "vibrations": "calculated", "notes_on_the_results": {"doubts": ["One of its bonds parts where no saddle was located, so its saddle is that of another stage.", "Its reaction energy is that of a lower form of the product, to which no way was calculated."]}}, "log10_rate_of_the_fastest_reaction_per_site_per_second": {"r²SCAN+rVV10": [4.3, 4.3, 4.2], "rev-vdW-DF2": [4.3, 4.3, 4.2], "optB88-vdW": [4.3, 4.3, 4.2], "spread": [0.0, 0.0, 0.0]}, "notes_on_the_results": {"doubts": ["The search for poses also met a reacted state (RuO₄ → RuO₂* + O* + O*) at about -6.7 eV in r²SCAN+rVV10, below the bound molecule and every product on the surface that is given. No path to it is given, so the molecule may be held more firmly than these values and rates suggest.", "One of its paths starts from a minimum at about -5.3 eV in r²SCAN+rVV10, which lies below the bound molecule but wasn't counted as whole. A molecule that settles there is held more firmly, and may face higher barriers, than is given."]}}, "GaN": {"cell": "1.05 nm², 132 atoms before the gas, 2×2 k-points and 540 eV", "whole_molecule": {"held_by": "2 hydrogen bonds between its O and the face's H", "shortest_distances_Å": {"its O to the face's H": 2.1}, "bader_charge_of_the_bound_molecule_e": -0.04, "binding_energy_eV": {"r²SCAN+rVV10": -0.47, "rev-vdW-DF2": -0.32, "optB88-vdW": -0.44, "HSE06-D3(BJ)": -0.45, "spread": "0.15 eV (32%)"}, "vibrations": "calculated", "desorption": {"log10_prefactor_per_second_at_250_C": 15.4, "log10_rate_constant_per_second": {"r²SCAN+rVV10": [11.2, 12.0, 12.5], "rev-vdW-DF2": ["at once", "at once", "at once"], "optB88-vdW": [11.4, 12.2, 12.7], "HSE06-D3(BJ)": [11.4, 12.2, 12.7]}}}, "fastest_reaction_by_r²SCAN+rVV10_at_250_C": {"equation": "O–H* + RuO₄ → O–RuO₃(OH)*", "doubts": ["Some of these results are doubtful; see the notes after them."], "sort": "addition of the face's O–H to its oxo ligand", "lengths_at_its_top_Å": {"O–H, parting": 1.27, "H–O, forming": 1.13, "Ru–O, forming": 2.01}, "bader_charge_of_the_gas's_atoms_at_its_end_e": -0.38, "barrier_eV": {"r²SCAN+rVV10": 1.02, "rev-vdW-DF2": 0.98, "optB88-vdW": 1.0, "HSE06-D3(BJ)": 1.11, "spread": "0.13 eV (13%)"}, "top_eV": {"r²SCAN+rVV10": 0.56, "rev-vdW-DF2": 0.66, "optB88-vdW": 0.55, "HSE06-D3(BJ)": 0.67, "spread": "0.12 eV (21%)"}, "reaction_energy_eV": {"r²SCAN+rVV10": 0.28, "rev-vdW-DF2": 0.44, "optB88-vdW": 0.31, "HSE06-D3(BJ)": 0.41, "spread": "0.16 eV (57%)"}, "vibrations": "calculated", "log10_prefactor_per_second_at_250_C": 10.8, "notes_on_the_results": {"doubts": ["By r²SCAN+rVV10 at 250 °C its product mostly falls back, so its rate rests on the assumed further step, and would be higher if that is quicker.", "Another proposed path, which might be lower, came to nothing in DFT.", "Its reaction energy is that of a lower form of the product, to which no way was calculated."]}}, "log10_rate_of_the_fastest_reaction_per_site_per_second": {"r²SCAN+rVV10": [-17.1, -16.3, -15.8], "rev-vdW-DF2": [-19.0, -17.9, -17.1], "optB88-vdW": [-17.4, -16.6, -16.0], "HSE06-D3(BJ)": [-18.6, -17.5, -16.8], "spread": [1.9, 1.6, 1.3]}}}, "co_reactant_on_the_clean_surface": {"Ru(0001)": {"cell": "1.01 nm², 64 atoms before the gas, 3×3 k-points and 510 eV", "doubts": ["Some of these results are doubtful; see the notes after them."], "whole_molecule": {"held_by": "2 bonds between its H and the face's Ru", "shortest_distances_Å": {"its H to the face's Ru": 1.7}, "its_most_stretched_bond": "H–H, by 28%", "bader_charge_of_the_bound_molecule_e": -0.07, "binding_energy_eV": {"r²SCAN+rVV10": -0.68, "rev-vdW-DF2": -0.51, "optB88-vdW": -0.43, "spread": "0.25 eV (37%)"}, "vibrations": "calculated", "desorption": {"log10_prefactor_per_second_at_250_C": 14.7, "log10_rate_constant_per_second": {"r²SCAN+rVV10": [7.1, 8.5, 9.5], "rev-vdW-DF2": [9.1, 10.2, 10.9], "optB88-vdW": [10.1, 11.0, 11.6], "spread": [3.0, 2.5, 2.1]}}}, "fastest_reaction_by_r²SCAN+rVV10_at_250_C": {"equation": "H₂ → H* + H*", "doubts": ["Some of these results are doubtful; see the notes after them."], "sort": "scission of its H–H bond", "lengths_at_its_top_Å": {"H–H, parting": 1.17}, "bader_charge_of_the_gas's_atoms_at_its_end_e": -0.56, "barrier_eV": {"r²SCAN+rVV10": 0.02, "rev-vdW-DF2": 0.03, "optB88-vdW": 0.04, "spread": "0.02 eV"}, "top_eV": {"r²SCAN+rVV10": -0.66, "rev-vdW-DF2": -0.48, "optB88-vdW": -0.38, "spread": "0.28 eV (42%)"}, "reaction_energy_eV": {"r²SCAN+rVV10": -1.38, "rev-vdW-DF2": -1.17, "optB88-vdW": -1.04, "spread": "0.34 eV (25%)"}, "vibrations": "calculated", "notes_on_the_results": {"doubts": ["By r²SCAN+rVV10 at 250 °C its H could return within a second, so its rate holds only if that H is carried off."]}}, "log10_rate_of_the_fastest_reaction_per_site_per_second": {"r²SCAN+rVV10": [6.3, 6.2, 6.2], "rev-vdW-DF2": [6.3, 6.2, 6.2], "optB88-vdW": [6.3, 6.2, 6.2], "spread": [0.0, 0.0, 0.0]}, "notes_on_the_results": {"doubts": ["The bound molecule has a bond far longer than in the gas (H–H, by 28%), so it's only loosely called whole."]}}}, "comparison": {"about": "These are calculated steps on ideal slabs, and no forecast of whether or where a film grows, even where the methods agree. A rule that we built on such steps called 22 of 50 published cases of selective deposition rightly (44%), where always saying “no selectivity” gets 25. What follows comes from the same states as the rates above. The precursor's uptake is how often an empty site gains it for at least a second. Where the bound molecule stays that long, every collision is assumed to count, less any that a calculated saddle before that state turns back. Otherwise it's the collisions times the chance of its likeliest reaction that leaves its central atom there. It has a range where a product can fall back or carry that atom off, or where the whole molecule, if it ignored its neighbours, would fill most sites but leaves within a second, as the further step that uses that state up takes a second or no time. Where r²SCAN+rVV10 has a by-product leave within that second, its calculated exit is the further step, and gives no range.", "log10_of_the_precursor's_uptake_on_Ru(0001)_over_that_on_GaN": {"r²SCAN+rVV10": ["11.2 to 21.4", "10.0 to 20.6", "9.1 to 20.0"], "rev-vdW-DF2": ["12.5 to 23.3", "11.0 to 22.1", "10.0 to 21.3"], "optB88-vdW": ["11.2 to 21.7", "9.9 to 20.8", "9.1 to 20.2"], "spread": [1.9, 1.5, 1.3]}, "at_250_C": "By r²SCAN+rVV10, on Ru(0001) the precursor binds by 4.8 eV and stays, and is assumed to be taken up at every collision, which is an upper limit, as any barrier on its way in is left out. On GaN the precursor is taken up by reacting (O–H* + RuO₄ → O–RuO₃(OH)*), at under 10^-10 s⁻¹, or at about 10^-6 s⁻¹ if that product, which can fall back, is used up at once. On GaN part of that reaction's way has no calculated top, so the rate may be too high. On GaN that reaction may have an easier way than the one that is given, so the rate may be too low. Its calculated uptake is at least tenfold faster on Ru(0001) by all 3 methods."}}